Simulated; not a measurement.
{"formula": "Y2CoGe", "space_group": "Amm2", "property": "orbital make-up of the electronic states", "method": {"name": "r²SCAN, with Löwdin's projections of the states", "program": "our DFT code", "known_error": "In our tests on 61 crystals, our DFT code and VASP agreed within 0.05 eV on a centre and 1 point on a share nine times in ten, but another choice of orbitals often changes a share by 10 to 60% of itself, and typically moves a centre by 0.1 eV, or by 0.3 for an early metal's d and 0.7 for a metal's p."}, "notes": ["Our DFT code projects the states on free atoms' orbitals, made orthogonal by Löwdin's method, and our own script averages over energy, so counts and shares are approximate.", "A shell's centre is the mean energy of the middle 80% of its filled states, over all its element's atoms, and its marks are the means around their 10% and 90% points. Its count includes its share of the bonds, so a formally empty shell has one too.", "Energies are from the Fermi level, and states are counted down to −12 eV, or −17 for Y 4d, Ge 4s and Ge 4p. A shell may have gaps between its marks, so its centre is a mean and needn't be a level. Weight in a distant band can pull a mark far out, and the centre too.", "Densities of states are of both spins, and are converged to about 5%, except beside narrow peaks and in dips. Those at the Fermi level are averaged over about 0.1 eV, so beside a steep edge they take in its tail.", "The rest of the states lies in shells that aren't named, such as most elements' outer s, or in no orbital, as between the atoms. Most metals' empty p shells aren't projected on, so their neighbours' counts and shares take in part of that weight.", "The d shell of Y is wide enough to take in part of the neighbours' states, so its weight in the filled states and at the Fermi level can be too high.", "The remaining notes are on the crystal's structure and ground state.", "r²SCAN puts the magnetic metals Cr, Fe and Co too low in energy beside many of their compounds, so one that has been made can seem unstable, most of all where that element is among its competing phases.", "r²SCAN can give a metal moments that are too large, or that the real one lacks, and can choose the wrong order."], "structure": {"cell": {"a": 4.081, "b": 3.995, "c": 10.845}, "sites": [["Y", "2a", 0, 0, 0], ["Y", "2b", 0.5, 0, 0.2786], ["Co", "2a", 0, 0, 0.7125], ["Ge", "2b", 0.5, 0, 0.5683]], "relaxed_in": "r²SCAN", "starting_structure": "a calculated one from the Open Quantum Materials Database"}, "values": {"filled_shells": {"Y 4d": {"electrons_per_atom": 2.1, "centre_eV": -1.68, "lower_mark_eV": -5.3, "upper_mark_eV": -0.3}, "Co 3d": {"electrons_per_atom": 7.8, "centre_eV": -1.96, "lower_mark_eV": -3.1, "upper_mark_eV": -0.7}, "Ge 4s": {"electrons_per_atom": 1.4, "centre_eV": -8.49, "lower_mark_eV": -9.0, "upper_mark_eV": -6.0}, "Ge 4p": {"electrons_per_atom": 3.3, "centre_eV": -2.17, "lower_mark_eV": -3.9, "upper_mark_eV": -0.4}}, "states_at_the_fermi_level_per_eV_per_atom": 0.61, "mean_states_per_eV_per_atom_in_ranges_from_the_fermi_level": {"−1.5 to 0 eV": 1.12, "−0.3 to 0 eV": 0.82, "0 to 0.3 eV": 0.5, "0 to 1.5 eV": 0.71}, "shares_at_the_fermi_level_percent": {"Y 4d": 39, "Co 3d": 30, "Ge 4p": 20, "the rest": 11}, "states_at_the_fermi_level_per_eV_per_atom_of_its_element": {"Y 4d": 0.47, "Co 3d": 0.72, "Ge 4s": 0.005, "Ge 4p": 0.49}}, "ground_state": {"method": "r²SCAN", "program": "our DFT code", "energy_above_hull_meV_per_atom": 116, "magnetic_order": "ferromagnetic"}, "notes_on_the_results": {"notes": ["Within 1.5 eV of the Fermi level the density of states, per eV and atom and averaged over about 0.1 eV, is highest (1.37) at −0.95 eV. Within 1.5 eV of the Fermi level it is lowest (0.48) at +0.20 eV."]}, "run_times": {"this_property": ["Our DFT code, r²SCAN single point with density of states (4 atoms, 900 k-points, 5,184-point k-mesh for the density of states, spin-polarised): 66 s on 16 vCPUs (AMD EPYC)."]}}